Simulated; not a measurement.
{"formula": "La6Ga2N", "space_group": "C2/m", "property": "optical response and colour of a metal", "method": {"name": "r²SCAN", "program": "dft", "known_error": "In our tests on 21 metals, its reflectance near 633 nm missed the measured one by 4 percentage points in the median, but by 19 to 28 in copper, TiN and AuAl₂, and in an earlier test by 38 in VN."}, "notes": ["The spectrum is that of independent particles, without local fields or spin–orbit coupling. The free electrons' damping isn't calculated, but taken as 0.1 eV. The transitions between bands are smeared by 0.1 eV, and their lifetimes, which would smooth peaks and dips, are left out.", "A reflectance is a flat surface's at normal incidence, and the colour is that of its mirror reflection in daylight. They and ε are means over polarisations. The film is free-standing and has that mean ε, and the sunlight is AM1.5G. The sphere is far smaller than the wavelength, and a value for a range is a mean over photon energy. The dip is the lowest clear local minimum from 390 to 750 nm, and its place is only rough.", "r²SCAN misplaces the f levels of La, so the transitions from or to them are unreliable.", "The lowest plasmon is taken as the first energy at which ε₁ rises through zero with an ε₂ under 2, or under 5 if that zero is sharp. The strongest peak of energy loss can lie far higher. Over 8 eV ε₁ often grazes zero, so the plasmon can be many eV wide, and another zero could have counted. Its energy hasn't been tested against measurement."], "structure": {"cell": {"a": 12.353, "b": 7.15, "c": 7.134, "beta": 125.19}, "sites": [["La", "4i", 0.2444, 0, 0.2927], ["La", "8j", 0.0261, 0.2459, 0.7813], ["Ga", "4i", 0.2503, 0, 0.7535], ["N", "2a", 0, 0, 0]], "relaxed_in": "r²SCAN", "starting_structure": "a calculated one from the Alexandria database"}, "values": {"unscreened_plasma_energy_of_free_electrons_eV": 2.36, "least_unscreened_plasma_energy_over_polarisations_eV": 2.18, "polarisation_of_plasmon_and_onset": "in the direction in which the crystal conducts best", "lowest_plasmon_eV": 9.24, "interband_onset_eV": null, "reflectance_percent": {"450 nm": 56, "550 nm": 56, "633 nm": 56, "650 nm": 57}, "permittivity_at_633_nm": {"ε1": -3.3, "ε2": 18}, "dip_in_reflectance": {"wavelength_nm": 600, "reflectance_percent": 55}, "interband_ε2": {"0.5 eV": 75, "0.75 eV": 44, "1 eV": 38, "1.25 eV": 30, "1.5 eV": 26, "2 eV": 18, "3 eV": 8.7, "5 eV": 6.3}, "plasmonic_quality_−ε1/ε2_at_633_nm": 0.18, "colour_CIELAB": {"L*": 80, "a*": -2, "b*": 0, "C*": 2}, "sunlight_absorbed_by_an_opaque_piece_percent": 41, "daylight_through_a_10_nm_film_percent": 25, "width_of_hyperbolic_range_eV": 0.0, "absorption_of_a_small_sphere_in_water_um2_per_um3": {"400 to 700 nm": 20, "700 to 1350 nm": 5.2}, "mean_interband_ε2_from_800_to_2500_nm": 39}, "ground_state": {"method": "r²SCAN", "program": "dft", "energy_above_hull_meV_per_atom": 101, "magnetic_order": "none"}, "notes_on_the_results": {"notes": ["The free electrons' plasma energy is 2.36 eV (2.6 along b, 2.3 nearly perpendicular to the bc plane and 2.2 at 6° from c). The plasmon is given for light polarised in the direction in which the crystal conducts best. That polarisation's ε₁ first rises through zero at 1.00 eV, but with an ε₂ of 33 that is too damped to count as a plasmon. The lowest zero that is sharp, or has little loss, is the plasmon at 9.24 eV.", "Up to 8 eV, the mean ε₂ of the transitions between bands has a local peak of 9.8 at 4.4 eV. For light polarised in the direction in which the crystal conducts best, the ε₂ of the transitions between bands is already over 1 at 0.3 eV, the lowest energy that is looked at, so no onset is given. A clear window, in which it stays under 1 just above the plasmon, is looked for only where the plasmon lies under 5 eV.", "At 633 nm, depending on the polarisation, the reflectance runs from 55 to 57%, a contrast of 2 points.", "The absorption of a small sphere of it in water has no strong, clear peak between 0.5 and 5 eV, but rises to 84 μm² per μm³ by 5 eV. The sphere's plasmon needs ε₁ near −3.5 and a small ε₂.", "From 0.3 eV, the lowest energy that is looked at, to 1.15 eV, ε₁ is negative for one polarisation and positive for another, and that is the widest of several such stretches. But to count as hyperbolic it has to be larger in size than ε₂ in both, and no such range is 0.05 eV wide. Within that stretch it comes nearest at 0.84 eV, where ε is −6.5 + 41i at 9° from c and 6.9 + 45i nearly perpendicular to the bc plane."]}, "run_times": {"this_property": ["r²SCAN single point with independent-particle optics (9 atoms, 6×6×6 k-mesh, 192 bands, k·p interpolation between the k-points): 5.3 min on 4 vCPUs (Intel Xeon)."]}}